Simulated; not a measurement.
{"formula": "MnPtGe", "space_group": "P-6m2", "property": "plasma frequency and Fermi velocity", "method": {"name": "r²SCAN", "program": "The DFT code and BoltzTraP2 26.3.1", "known_error": "In our tests on 28 metals, its plasma frequencies missed the measured ones by 13% in the median and were mostly too high, most of all in the magnets Fe and FeSn, at 1.7 and 2.6 times the measured."}, "notes": ["BoltzTraP2 interpolated the bands from 324 irreducible k-points. The sums over the Fermi surface are at 300 K, without spin–orbit coupling. The plasma frequency is Drude's, unscreened. All electrons are taken to have one mean free path λ, which isn't calculated. Correlations that make electrons heavier are left out.", "These are the figures of the magnetic order that is given, and can change much with that order.", "The remaining notes are on the crystal's structure and ground state.", "r²SCAN can give a metal moments that are too large, or that the real one lacks, and can choose the wrong order.", "r²SCAN's large moments on Mn made several metals' volumes over 5% too large in our tests."], "caution": "The crystal's structure or ground state is in some doubt; see the notes after the results.", "values": {"plasma_frequency_eV": 5.53, "rms_fermi_velocity_1e5_m_per_s": 7.3, "resistivity_times_mean_free_path_1e-16_ohm_m2": 12.9, "lowest_plasma_frequency_eV": 5.52, "highest_plasma_frequency_eV": 5.54, "resistivity_times_mean_free_path_along_best_axis_1e-16_ohm_m2": 12.0, "resistivity_times_mean_free_path_along_worst_axis_1e-16_ohm_m2": 13.5, "spin_polarisation_of_current_percent": 26}, "structure": {"cell": {"a": 4.272, "c": 2.936}, "sites": [["Mn", "1a", 0, 0, 0], ["Pt", "1d", "1/3", "2/3", 0.5], ["Ge", "1f", "2/3", "1/3", 0.5]], "relaxed_in": "r²SCAN", "starting_structure": "a calculated one from the Alexandria database"}, "ground_state": {"method": "r²SCAN", "program": "dft", "energy_above_hull_meV_per_atom": 61, "magnetic_order": "ferromagnetic"}, "notes_on_the_results": {"notes": ["The plasma frequency is 5.52 eV in the ab plane and 5.54 along c, with a root mean square of 5.53.", "The resistivity times λ is 13.5 × 10⁻¹⁶ Ω m² in the ab plane and 12.0 along c, with a harmonic mean of 12.9.", "The mean plasma frequency is 4.39 eV for the majority spin and 3.37 eV for the minority spin, which add in squares. In these sums the two spins have 0.12 and 0.22 states per eV and atom, with root-mean-square velocities of 9.71 and 5.54 × 10⁵ m/s. With one relaxation time, the current's spin polarisation is 26%, in favour of the majority spin.", "The remaining notes are on the crystal's structure and ground state.", "Another structure of this formula, one built by analogy with a form of MnNiGe, in space group Pnma, lies 22 meV per atom below the crystal."]}, "run_times": {"this_property": ["r²SCAN single point with band energies, 3 runs (3 atoms, 5,888 k-points, spin-polarised): from 19 s (bands at 144 k-points) to 28 s (bands at 324 k-points) on 4 vCPUs (AMD EPYC), summing to 71 s.", "BoltzTraP2, band interpolation and Boltzmann transport, 2 runs (3 atoms, 7 bands): 11 s (144 irreducible k-points) and 14 s (324 irreducible k-points) on 4 vCPUs (AMD EPYC).", "Together these used 6.4 vCPU-minutes."]}}